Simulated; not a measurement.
{"formula": "Cu3TaSe3S", "space_group": "R3m", "property": "band gap under pressure", "method": {"name": "r²SCAN, from cells of slightly less and more volume with the shape and atoms relaxed, at 0 K", "program": "dft", "known_error": "In our tests of r²SCAN on nine mostly stiff crystals without moments, the gap's dE/d ln V was on average 1.0 eV from the measured one and its dE/dP 7 meV per GPa, though a soft crystal's error per GPa can be many times that."}, "notes": ["The slopes leave out spin–orbit coupling, which can change them.", "The remaining notes are on the crystal's structure and ground state.", "r²SCAN puts Cu's and Ag's filled d levels too high, so such a compound's gap is typically 0.6 to 1.1 eV too narrow, and can close."], "caution": "Some of these results are doubtful; see the notes after them.", "structure": {"cell": {"a": 7.89, "c": 9.894}, "sites": [["Cu", "9b", 0.1637, 0.8363, 0], ["Ta", "3a", 0, 0, 0.1703], ["Se", "9b", 0.1689, 0.8311, 0.25], ["S", "3a", 0, 0, 0.9368]], "relaxed_in": "r²SCAN", "starting_structure": "a calculated one from the Materials Project"}, "values": {"gap_slope_with_pressure_meV_per_GPa": -17.6, "gap_slope_with_log_volume_eV": 0.69, "least_direct_gap_slope_with_log_volume_eV": 0.89, "hydrostatic_bulk_modulus_GPa": 39.1}, "ground_state": {"method": "r²SCAN", "program": "dft", "energy_above_hull_meV_per_atom": 0, "band_gap_eV": 1.82, "band_gap_with_spin_orbit_eV": 1.79, "magnetic_order": "none"}, "notes_on_the_results": {"notes": ["With 2% less and more volume (steps of 0.02 in ln V), and the shape and atoms relaxed, the pressure changes by +0.82 and −0.74 GPa, which is a bulk modulus of 39.1 GPa. Each 1% of volume changes a by 0.31% and c by 0.38%.", "The r²SCAN gap changes by −15 meV when squeezed and by +13 meV when stretched, so dE/d ln V is 0.69 eV and dE/dP is −17.6 meV per GPa.", "The least direct gap changes by −19 meV when squeezed and by +16 meV when stretched, so its dE/d ln V is 0.89 eV and its dE/dP is −22.7 meV per GPa.", "A slope of under 1 eV in the volume is within the method's error, so even its sign is unsure."]}, "run_times": {"this_property": ["r²SCAN relaxation in a fixed cell, 5 runs (8 atoms, 256 k-points): from 9 s (1 step) to 20 s (5 steps) on 16 vCPUs (AMD EPYC), summing to 70 s.", "r²SCAN single point with band energies, 3 runs (8 atoms, 54 k-points, bands at 27 k-points): 14 s each on 4 vCPUs (AMD EPYC), summing to 42 s.", "Together these used 21 vCPU-minutes."]}}